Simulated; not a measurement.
{"series": "Selective deposition: Rh(acac)₃ [tris(acetylacetonato)rhodium] on a layer of BuSH [butanethiol] on each surface", "what_changes": "the surface", "about": "These values are gathered from the members' own records, and the series may have further members that aren't given here. A pair of members is compared in the methods that have both. The methods disagree on it if two put it in opposite orders, each by more than any stated margin, and it's otherwise too close to tell if one is within that margin. Signs are counted likewise. A percentage is null where the mean size is within the margin. Agreement between methods doesn't show that they're right.", "quantities": [{"quantity": "the whole precursor's adsorption energy on the full layer, in eV", "methods_and_checks": ["Plane-wave PAW DFT on slabs in the DFT code. Learned potentials proposed the structures, r²SCAN+rVV10 converged them, and any other method is a single point on those. Energies have no zero-point terms. Each member has the fastest of its searched reactions, by transition-state theory at 250 °C and 10 Pa, so the sort can change along the series. A product can fall back until its by-product leaves, or until a further step uses it up, which is assumed to take a second. An H atom that splits off an arriving molecule on a metal is assumed not to return. The layer is one packing in a small periodic cell, on an ideal slab, and a missing molecule repeats in every cell. A real layer has a range of gaps, and boundaries and dirt, and can spread aside to make room. A co-reactant can also change it, as by hydrolysing a silane's remaining ligands. So these numbers don't say whether a real film grows. No barrier in a layer has been checked against a measurement. Forty cases on layers were searched again, from another seed and with twice the effort. In r²SCAN+rVV10, 76 bound states moved by 0.06 eV on average (5% of the binding), and three were lower by 0.2 to 0.9 eV. 126 reactions' tops moved by 0.15 eV (13% of their mean distance from the gas's level): 12 were lower by 0.2 to 1.3 eV, and 14 higher by 0.2 to 1.0. So the fastest rate at 250 °C moved over a hundredfold on 17 of 75 faces. Both searches share their potentials and their rules for sites, and can miss the same path. These are calculated steps on ideal slabs, and no forecast of whether or where a film grows, even where the methods agree. A rule that we built on such steps called 22 of 50 published cases of selective deposition rightly (44%), where always saying “no selectivity” gets 25."], "members": [{"member": "bare Ru(0001)", "r²SCAN+rVV10": -0.66, "rev-vdW-DF2": -0.54, "optB88-vdW": -0.86}]}, {"quantity": "the energy of the fastest reaction's top on the full layer, from the reactants, in eV"}, {"quantity": "the whole precursor's adsorption energy on the layer with one molecule missing, in eV", "methods_and_checks": ["Plane-wave PAW DFT on slabs in the DFT code. Learned potentials proposed the structures, r²SCAN+rVV10 converged them, and any other method is a single point on those. Energies have no zero-point terms. Each member has the fastest of its searched reactions, by transition-state theory at 250 °C and 10 Pa, so the sort can change along the series. A product can fall back until its by-product leaves, or until a further step uses it up, which is assumed to take a second. An H atom that splits off an arriving molecule on a metal is assumed not to return. The layer is one packing in a small periodic cell, on an ideal slab, and a missing molecule repeats in every cell. A real layer has a range of gaps, and boundaries and dirt, and can spread aside to make room. A co-reactant can also change it, as by hydrolysing a silane's remaining ligands. So these numbers don't say whether a real film grows. No barrier in a layer has been checked against a measurement. Forty cases on layers were searched again, from another seed and with twice the effort. In r²SCAN+rVV10, 76 bound states moved by 0.06 eV on average (5% of the binding), and three were lower by 0.2 to 0.9 eV. 126 reactions' tops moved by 0.15 eV (13% of their mean distance from the gas's level): 12 were lower by 0.2 to 1.3 eV, and 14 higher by 0.2 to 1.0. So the fastest rate at 250 °C moved over a hundredfold on 17 of 75 faces. Both searches share their potentials and their rules for sites, and can miss the same path. These are calculated steps on ideal slabs, and no forecast of whether or where a film grows, even where the methods agree. A rule that we built on such steps called 22 of 50 published cases of selective deposition rightly (44%), where always saying “no selectivity” gets 25."], "members": [{"member": "bare Ru(0001)", "r²SCAN+rVV10": -0.87, "rev-vdW-DF2": -0.69, "optB88-vdW": -1.18}]}, {"quantity": "the energy of the fastest reaction's top on the layer with one molecule missing, from the reactants, in eV"}]}